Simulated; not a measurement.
{"formula": "Ca6IrAu2", "space_group": "P2_1/c", "property": "orbital make-up of the electronic states", "method": {"name": "r²SCAN, with Löwdin's projections of the states", "program": "our DFT code", "known_error": "In our tests on 61 crystals, our DFT code and VASP agreed within 0.05 eV on a centre and 1 point on a share nine times in ten, but another choice of orbitals often changes a share by 10 to 60% of itself, and typically moves a centre by 0.1 eV, or by 0.3 for an early metal's d and 0.7 for a metal's p."}, "notes": ["Our DFT code projects the states on free atoms' orbitals, made orthogonal by Löwdin's method, and our own script averages over energy, so counts and shares are approximate.", "A shell's centre is the mean energy of the middle 80% of its filled states, over all its element's atoms, and its marks are the means around their 10% and 90% points. Its count includes its share of the bonds, so a formally empty shell has one too.", "Energies are from the Fermi level, and states are counted down to −12 eV. A shell may have gaps between its marks, so its centre is a mean and needn't be a level. Weight in a distant band can pull a mark far out, and the centre too.", "Densities of states are of both spins, and are converged to about 5%, except beside narrow peaks and in dips. Those at the Fermi level are averaged over about 0.1 eV, so beside a steep edge they take in its tail.", "The empty d shell of Ca is projected on for the shares, and not for the counts.", "The d shell of Ca is wide enough to take in part of the neighbours' states, so its weight at the Fermi level can be too high.", "These states are calculated without spin–orbit coupling, which would split Au 5d and Ir 5d."], "caution": "Some of these results are doubtful; see the notes after them.", "values": {"filled_shells": {"Ir 5d": {"electrons_per_atom": 9.0, "centre_eV": -2.0, "lower_mark_eV": -2.2, "upper_mark_eV": -1.6}, "Au 5d": {"electrons_per_atom": 9.9, "centre_eV": -4.66, "lower_mark_eV": -4.8, "upper_mark_eV": -4.5}}, "states_at_the_fermi_level_per_eV_per_atom": 0.47, "mean_states_per_eV_per_atom_in_ranges_from_the_fermi_level": {"−1.5 to 0 eV": 0.45, "−0.3 to 0 eV": 0.42, "0 to 0.3 eV": 0.47, "0 to 1.5 eV": 0.73}, "shares_at_the_fermi_level_percent": {"Ca 3d": 48, "Ir 5d": 3, "Au 5d": 1, "the rest": 49}, "states_at_the_fermi_level_per_eV_per_atom_of_its_element": {"Ca 3d": 0.33, "Ir 5d": 0.12, "Au 5d": 0.024}}, "structure": {"cell": {"a": 6.927, "b": 7.832, "c": 12.154, "beta": 124.48}, "sites": [["Ca", "4e", 0.0941, 0.1871, 0.4363], ["Ca", "4e", 0.2666, 0.6657, 0.4342], ["Ca", "4e", 0.3955, 0.0392, 0.251], ["Ir", "2a", 0, 0, 0], ["Au", "4e", 0.1928, 0.1178, 0.7402]], "relaxed_in": "r²SCAN", "starting_structure": "a calculated one from the Alexandria database"}, "ground_state": {"method": "r²SCAN", "program": "our DFT code", "energy_above_hull_meV_per_atom": 56, "magnetic_order": "none"}, "notes_on_the_results": {"notes": ["Within 1.5 eV of the Fermi level the density of states, per eV and atom and averaged over about 0.1 eV, is highest (0.97) at +0.95 eV. Within 1.5 eV of the Fermi level it is lowest (0.36) at −1.20 eV.", "The rest of the states lies in shells that aren't named, such as most elements' outer s, or in no orbital, as between the atoms. At the Fermi level it is so large that the named shells are a poor description. Most metals' empty p shells aren't projected on, so their neighbours' counts and shares take in part of that weight."]}, "run_times": {"this_property": ["Our DFT code, r²SCAN single point with density of states, 2 runs (18 atoms, 100 k-points, 630-point k-mesh for the density of states): 80 s to 4.5 min each on 16 vCPUs.", "Of these, the runs added for the analysis of the shells (methods run: r²SCAN) used 72 vCPU-minutes.", "Of these, the runs added for the analysis of the Fermi level (methods run: r²SCAN) used 21 vCPU-minutes.", "A calculation may also rest on runs that weren't added for it."]}}